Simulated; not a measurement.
{"formula": "Na6OSe2", "space_group": "P-3m1", "property": "dielectric response", "method": {"name": "r²SCAN perturbation theory, at 0 K", "program": "dft", "known_error": "In our tests against measurements, in r²SCAN, electronic permittivities of main-group and closed-shell compounds were typically 4% too high (65 crystals)."}, "notes": ["The indices and the reflectance, at normal incidence, hold well below the gap and above the vibrations, and the polarisability is by Clausius and Mossotti's relation. A single permittivity is a mean over directions, and the single index and the reflectance follow from the mean electronic permittivity. The principal indices are listed lowest first, and the birefringence is their spread.", "Tensors have x along a and y in the plane of a and b, and a Born tensor is that of the atom at its site's listed position, with a row for each direction of the field.", "The listed frequencies are harmonic, at Γ and transverse, with each degenerate set given once, and a negative one is imaginary. Stability away from Γ wasn't calculated.", "The remaining notes are on the crystal's structure and ground state.", "The gap in r²SCAN is typically 20 to 30% too narrow, by our tests."], "caution": "Some of these results are doubtful; see the notes after them.", "values": {"static_permittivity": null, "electronic_permittivity": 3.86, "ionic_permittivity": null, "refractive_index": 1.96, "principal_refractive_indices": [1.956, 1.956, 1.981], "birefringence": 0.025, "reflectance_below_the_gap": 0.106, "electronic_polarisability_Å3_per_formula_unit": 20.9, "static_permittivity_tensor": null, "electronic_permittivity_tensor": [[3.83, 0, 0], [0, 3.83, 0], [0, 0, 3.92]], "born_charges_e": [{"site": "Na", "mean": 1.03, "tensor": [[0.94, 0.17, 0.01], [0.17, 1.14, -0.01], [0.02, -0.01, 1.02]]}, {"site": "O", "mean": -2.13, "tensor": [[-2.26, 0, 0], [0, -2.26, 0], [0, 0, -1.88]]}, {"site": "Se", "mean": -2.03, "tensor": [[-1.99, 0, 0], [0, -1.99, 0], [0, 0, -2.12]]}], "infrared_active_frequencies_cm-1": [83, 140, 165, 193, 208, 327, 401], "permittivity_that_each_adds": null, "other_optical_frequencies_cm-1": [-60, 91, 115, 118, 120, 166, 211, 222, 299], "highest_polar_longitudinal_frequency_cm-1": 439}, "structure": {"cell": {"a": 6.581, "c": 4.787}, "sites": [["Na", "6i", 0.1727, 0.8273, 0.2268], ["O", "1a", 0, 0, 0], ["Se", "2d", "1/3", "2/3", 0.7261]], "relaxed_in": "r²SCAN", "starting_structure": "a calculated one from the Alexandria database"}, "ground_state": {"method": "r²SCAN", "program": "dft", "energy_above_hull_meV_per_atom": 47, "magnetic_order": "none"}, "notes_on_the_results": {"notes": ["The static permittivity is too unsure to count as a result. A vibration at Γ is imaginary, at 60i cm⁻¹, so in r²SCAN the crystal would distort, unless zero-point motion or heat holds it. The ions' response holds only at a minimum. Moving the atoms along the vibration at 60i cm⁻¹ would lower the space group to P-3. As calculated, the static permittivity would be 16.7 in the plane of a and b and 8.33 along c, with a mean of 13.9.", "The lowest optical vibration's kinetic energy is 100% Na, and the highest one's 83% O and 17% Na.", "The structure's symmetry forbids piezoelectricity."]}, "run_times": {"this_property": ["r²SCAN DFPT Γ-point phonons, permittivity and Born charges with their ground state (9 atoms, 96 k-points, 96-point k-mesh for the field's response in a reduced basis): 2.2 min on 16 vCPUs (Intel Xeon)."]}}